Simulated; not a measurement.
{"formula": "LiGaCl3", "space_group": "Pnma", "property": "spin–orbit splittings at the band edges", "method": {"name": "r²SCAN with spin–orbit coupling", "program": "dft", "known_error": "In our tests on 11 semiconductors with no atom heavier than tellurium, r²SCAN's split-off energies were typically 5% under the measured ones (in Carrier and Wei, arXiv:cond-mat/0403409), while its gaps are usually too narrow, and its spin splittings have had only one test against measurement (Sakano et al., arXiv:1205.3005)."}, "notes": ["The bands, and so the gap, were made self-consistent with spin–orbit coupling, with no atom moved.", "The crystal has an inversion, which with time reversal keeps every level twofold, so no band's spins are split.", "Coordinates of k are in the reciprocal axes of the conventional cell.", "The remaining notes are on the crystal's structure and ground state.", "The gap of a halide in r²SCAN is typically 25 to 35% too narrow, by our tests."], "structure": {"cell": {"a": 15.115, "b": 9.711, "c": 6.147}, "sites": [["Li", "8d", 0.1309, 0.0109, 0.1154], ["Ga", "4c", 0.0062, 0.25, 0.5484], ["Ga", "4c", 0.358, 0.25, 0.0857], ["Cl", "4c", 0.1122, 0.25, 0.2922], ["Cl", "4c", 0.3437, 0.25, 0.448], ["Cl", "8d", 0.0324, 0.0666, 0.7649], ["Cl", "8d", 0.2205, 0.5719, 0.4524]], "relaxed_in": "r²SCAN", "starting_structure": "a measured one from the Crystallography Open Database"}, "values": {"r²SCAN_gap_without_the_coupling_eV": 4.38, "r²SCAN_gap_with_the_coupling_eV": 4.38, "valence_top_at": "Γ", "conduction_bottom_at": "near k = (0, 0, 0.46)", "valence_spin_splitting_meV": 0, "valence_spin_splitting_coefficient_α_eV_Å": 0, "conduction_spin_splitting_meV": 0, "conduction_spin_splitting_coefficient_α_eV_Å": 0}, "ground_state": {"method": "r²SCAN", "program": "dft", "energy_above_hull_meV_per_atom": 0, "magnetic_order": "none"}, "notes_on_the_results": {"notes": ["Without the coupling, neither edge is a threefold level that lies clear of the other bands, so no split-off energy is given."]}, "run_times": {"this_property": ["r²SCAN+SOC single point with band energies (40 atoms, 12 k-points, with a search for the band edges over many further k-points): 23 s on 16 vCPUs (AMD EPYC)."]}}